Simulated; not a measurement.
{"formula": "Mn2NiPd9", "space_group": "P4/mmm", "property": "plasma frequency and Fermi velocity", "method": {"name": "r²SCAN", "program": "The DFT code and BoltzTraP2 26.3.1", "known_error": "In our tests on 28 metals, its plasma frequencies missed the measured ones by 13% in the median and were mostly too high, most of all in the magnets Fe and FeSn, at 1.7 and 2.6 times the measured."}, "notes": ["The sums over the Fermi surface are at 300 K, without spin–orbit coupling. The plasma frequency is Drude's, unscreened. All electrons are taken to have one mean free path λ, which isn't calculated. Correlations that make electrons heavier are left out.", "These are the figures of the magnetic order that is given, and can change much with that order.", "The remaining notes are on the crystal's structure and ground state.", "r²SCAN can give a metal moments that are too large, or that the real one lacks, and can choose the wrong order."], "caution": "The crystal's structure or ground state is in some doubt; see the notes after the results.", "values": {"plasma_frequency_eV": 5.34, "rms_fermi_velocity_1e5_m_per_s": 4.45, "resistivity_times_mean_free_path_1e-16_ohm_m2": 10.4, "lowest_plasma_frequency_eV": 5.28, "highest_plasma_frequency_eV": 5.37, "resistivity_times_mean_free_path_along_best_axis_1e-16_ohm_m2": 10.1, "resistivity_times_mean_free_path_along_worst_axis_1e-16_ohm_m2": 11.0, "spin_polarisation_of_current_percent": 51}, "structure": {"cell": {"a": 3.878, "c": 11.652}, "sites": [["Mn", "2g", 0, 0, 0.3319], ["Ni", "1a", 0, 0, 0], ["Pd", "1c", 0.5, 0.5, 0], ["Pd", "2e", 0, 0.5, 0.5], ["Pd", "2h", 0.5, 0.5, 0.331], ["Pd", "4i", 0, 0.5, 0.1622]], "relaxed_in": "r²SCAN", "starting_structure": "a calculated one from the Alexandria database"}, "ground_state": {"method": "r²SCAN", "program": "dft", "energy_above_hull_meV_per_atom": 22, "magnetic_order": "ferromagnetic"}, "notes_on_the_results": {"notes": ["The plasma frequency is 5.37 eV in the ab plane and 5.28 along c, with a root mean square of 5.34.", "The resistivity times λ is 10.1 × 10⁻¹⁶ Ω m² in the ab plane and 11.0 along c, with a harmonic mean of 10.4.", "The mean plasma frequency is 4.64 eV for the majority spin and 2.64 eV for the minority spin, which add in squares. In these sums the two spins have 0.21 and 0.59 states per eV and atom, with root-mean-square velocities of 7.53 and 2.57 × 10⁵ m/s. With one relaxation time, the current's spin polarisation is 51%, in favour of the majority spin.", "These figures aren't quite converged: between the two densest k-meshes that gave a result, the lowest, the middle and the highest plasma frequency differ by 0.20, 0.13 and 0.19 eV, and their root mean square by 3%.", "The remaining notes are on the crystal's structure and ground state.", "In its magnetic order, a distortion shifts atoms by up to 0.02 Å, which is averaged out in the structure that is given.", "The search for the ground state has two passes, and its times and messages cover both. That descent is used where it ends clearly lower. The competing phases had no such descent, so a magnetic one may have a lower state too, which would raise the crystal against it.", "The filling of the orbitals can lower the symmetry, and so split sites and k-points that would be equivalent. The space group, polarity and names of k-points here are those of the structure with any slight distortion averaged out. To within 0.01 Å, the relaxed atoms themselves have the space group P2/m."]}, "run_times": {"this_property": ["r²SCAN single point with band energies, 82 runs (12 atoms, 572 k-points, spin-polarised): from 3.9 min to 19 min (both of those: bands at 316 k-points) on 4 vCPUs (Intel Xeon), summing to 7.9 h.", "BoltzTraP2, band interpolation and Boltzmann transport, 4 runs (12 atoms, 22 bands): from 28 s (118 irreducible k-points) to 81 s (2,313 irreducible k-points) on 4 vCPUs (AMD EPYC), summing to 3.7 min.", "BoltzTraP2, band interpolation and Boltzmann transport (12 atoms, 22 bands, 6,562 irreducible k-points): 2.4 min on 32 vCPUs (AMD EPYC).", "BoltzTraP2, band interpolation and Boltzmann transport, out of memory (12 atoms, 22 bands, 13,906 irreducible k-points): 2 s on 32 vCPUs (AMD EPYC).", "Together these used 33 vCPU-hours."]}}